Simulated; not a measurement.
{"formula": "Ba2NpTaO6", "space_group": "C2/m", "property": "electric field gradients and quadrupole couplings", "method": {"name": "r²SCAN+U (U = 1 eV on Np)", "program": "dft", "known_error": "In our tests on 74 crystals, none a known magnet or with a U, 83 quadrupole couplings lay typically 10% from the measured ones, but small ones can be far off, and in four salts with nearly degenerate d orbitals Fe's Mössbauer splittings were mostly 1.6 to 3 times too large."}, "notes": ["The gradients are for atoms at rest. Vzz is the tensor's principal value of largest size. A coupling is the size of eQVzz/h, for the isotope's tabulated quadrupole moment Q (Stone, IAEA, INDC(NDS)-0833, 2021). A site's number counts its element's sites in the structure's order.", "Spin–orbit coupling is left out, which can move the gradients at and beside Np and Ta. In our tests it moved some heavy elements' by next to nothing, and Bi's in Bi₂Se₃ by over half.", "The gradients are those of the magnetic state, whose order, uneven filling of the orbitals or slight distortion can give a site a gradient or an asymmetry that the structure's symmetry forbids. Where it makes a site's atoms differ, the largest is given. An NQR line leaves out the hyperfine field of that order, which would split it.", "The remaining notes are on the crystal's structure and ground state.", "The ground state's moments on neptunium are the spins alone, without the orbital moments that spin–orbit coupling brings. The real moments on neptunium, and their order, may be quite different, or they may vanish.", "With spin–orbit coupling a gap in r²SCAN+U is usually too narrow, so it needn't be nearer the real one than the gap without.", "r²SCAN+U can choose the wrong magnetic order, or give one to a crystal that really has none."], "caution": "Some of these results are doubtful; see the notes after them.", "structure": {"cell": {"a": 10.477, "b": 6.046, "c": 6.127, "beta": 124.98}, "sites": [["Ba", "4i", 0.2471, 0, 0.7392], ["Np", "2a", 0, 0, 0], ["Ta", "2d", 0, 0.5, 0.5], ["O", "4i", 0.2713, 0, 0.2084], ["O", "8j", 0.0358, 0.2668, 0.3086]], "relaxed_in": "r²SCAN+U (U = 1 eV on Np)", "starting_structure": "a calculated one from the Open Quantum Materials Database"}, "values": {"sites": {"Ba": {"Vzz_1e21_V_per_m2": -4.93, "asymmetry": 0.84, "isotope": "137Ba", "quadrupole_coupling_size_MHz": 28.1, "highest_NQR_line_MHz": 15.6}, "Np": {"Vzz_1e21_V_per_m2": null}, "Ta": {"Vzz_1e21_V_per_m2": -2.28, "asymmetry": 0.62, "isotope": "181Ta", "quadrupole_coupling_size_MHz": 175, "highest_NQR_line_MHz": 36.0}, "O1": {"Vzz_1e21_V_per_m2": 0.74, "asymmetry": 0.43, "Vzz_axis": "along b", "isotope": "17O", "quadrupole_coupling_size_MHz": 0.456, "highest_NQR_line_MHz": 0.132}, "O2": {"Vzz_1e21_V_per_m2": -0.71, "asymmetry": 0.23, "Vzz_axis": "at 28° to its shortest bond (to Ta)", "isotope": "17O", "quadrupole_coupling_size_MHz": 0.438, "highest_NQR_line_MHz": 0.13}}}, "ground_state": {"method": "r²SCAN+U", "program": "dft", "energy_above_hull_meV_per_atom": 0, "magnetic_order": "antiferromagnetic"}, "notes_on_the_results": {"notes": ["In 10²¹ V/m², Vzz comes out as −23.3 (asymmetry 0.28) at Np. That isn't given as a value, since the f shell may be partly filled, and this calculation can't be relied on for which of its orbitals are filled.", "By Löwdin's projections, O1's p orbital along the axis of Vzz holds 1.66 electrons, and the two across it 1.65 each on average; O2's p orbital along the axis of Vzz holds 1.64 electrons, and the two across it 1.66 each on average. These counts move charge from anions to cations, so they compare only between sites with like neighbours, and to about 0.03 electron. In our tests an imbalance of under 0.2 electron followed the gradient poorly.", "Where the asymmetry is near 1, Vzz's sign and axis say little.", "The remaining notes are on the crystal's structure and ground state.", "The crystal's relaxation began in space group P-1 with 10 atoms in the primitive cell, and ended within 0.03 Å of the higher symmetry of space group C2/m.", "The electrons with a U may settle in several states, and this is the lowest that a search found in this cell."]}, "run_times": {"this_property": ["r²SCAN+U single point with electric field gradients (20 atoms, 108 k-points, spin-polarised): 54 s on 16 vCPUs (Intel Xeon).", "r²SCAN+U single point (20 atoms, 108 k-points, spin-polarised): 41 s on 16 vCPUs (AMD EPYC).", "Together these used 25 vCPU-minutes."]}}